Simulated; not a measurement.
{"formula": "Ge4TeSe3", "space_group": "Pmn2_1", "property": "Seebeck coefficient against doping and temperature", "of": {"carriers": "holes"}, "method": {"name": "Boltzmann equation at a constant relaxation time, on HSE06's bands with spin–orbit coupling, as our own script fitted them to its levels and r²SCAN's", "program": "The DFT code and BoltzTraP2 26.3.1", "known_error": "In our tests on 16 doped crystals with gaps under 1 eV in r²SCAN, it missed 66 measured coefficients by 20 μV/K in the median, and nine in ten by under 70. Our checks add no k-points between the lines that a note describes, so a value can occasionally be off by several times what they show, above all where many bands cross near an edge, as in a supercell."}, "notes": ["Each mass is that of one parabolic band with as many holes and the same conductivity or Seebeck coefficient. Those are of the holes alone, and count the undoped crystal's own among them.", "The values without an axis are for grains of all orientations side by side.", "While one sign of carrier conducts, the coefficient depends on how the relaxation time changes with energy, and not on its length. The second set of values has scattering in proportion to the density of states, which in doped crystals missed measurements by more, nearly always falling short, and sometimes had the wrong sign.", "Doping only moves the Fermi level in the static crystal's bands, which is crude at 10²¹ per cm³. Phonon drag and polarons are left out, and whether the crystal can be so doped or so heated isn't calculated.", "The remaining notes are on the crystal's structure and ground state.", "Without spin–orbit coupling, a narrow gap in r²SCAN+rVV10 of a compound of Sb, Te, Hg or Tl can be too wide as well as too narrow."], "caution": "Some of these results are doubtful; see the notes after them.", "structure": {"cell": {"a": 11.43, "b": 5.817, "c": 5.823}, "sites": [["Ge", "2a", 0, 0.2087, 0], ["Ge", "2a", 0, 0.7597, 0.4687], ["Ge", "4b", 0.2452, 0.712, 0.9689], ["Te", "2a", 0, 0.2449, 0.5223], ["Se", "2a", 0, 0.7632, 0.0276], ["Se", "4b", 0.2495, 0.2698, 0.0242]], "relaxed_in": "r²SCAN+rVV10", "starting_structure": "a calculated one from the Alexandria database"}, "values": {"net_doping_per_cm3": [1e+18, 1e+19, 1e+20, 1e+21], "seebeck_coefficient_microvolt_per_K": {"300 K": [466, 276, 131, 53], "600 K": [604, 409, 228, 93], "900 K": [409, 474, 289, 125]}, "seebeck_coefficient_with_scattering_by_density_of_states_microvolt_per_K": {"300 K": [371, null, 37, 19], "600 K": [492, 296, 122, 36], "900 K": [265, 366, 187, 58]}, "seebeck_coefficient_by_axis_microvolt_per_K": {"a": {"300 K": [464, 274, 129, 59], "600 K": [607, 411, 232, 104], "900 K": [440, 483, 298, 137]}, "b": {"300 K": [463, 273, 126, 30], "600 K": [587, 391, 208, 62], "900 K": [443, 448, 260, 91]}, "c": {"300 K": [null, null, 183, null], "600 K": [684, 489, null, null], "900 K": [null, null, null, 145]}}, "conductivity_over_relaxation_time_1e18_per_ohm_m_s": {"300 K": [0.16, 1.6, 12, 77], "600 K": [0.11, 1.1, 9.9, 72], "900 K": [0.15, 0.87, 8.3, 66]}, "conductivity_over_relaxation_time_by_axis_1e18_per_ohm_m_s": {"a": {"300 K": [0.27, 2.6, 20, 130], "600 K": [0.18, 1.8, 16, 130], "900 K": [0.25, 1.5, 14, 120]}, "b": {"300 K": [0.2, 2.0, 15, 72], "600 K": [0.13, 1.3, 11, 64], "900 K": [0.15, 0.91, 8.5, 55]}, "c": {"300 K": [null, null, 1.8, null], "600 K": [0.021, 0.21, null, null], "900 K": [0.053, null, null, 25]}}, "undoped_seebeck_coefficient_microvolt_per_K": {"600 K": 262, "900 K": 136}, "undoped_seebeck_coefficient_with_scattering_by_density_of_states_microvolt_per_K": {"600 K": null, "900 K": null}, "undoped_seebeck_coefficient_by_axis_microvolt_per_K": {"a": {"600 K": 288, "900 K": 184}, "b": {"600 K": 449, "900 K": 222}, "c": {"600 K": null, "900 K": null}}, "undoped_conductivity_over_relaxation_time_1e18_per_ohm_m_s": {"600 K": 0.0044, "900 K": 0.12}, "undoped_conductivity_over_relaxation_time_by_axis_1e18_per_ohm_m_s": {"a": {"600 K": 0.007, "900 K": 0.19}, "b": {"600 K": 0.0043, "900 K": 0.11}, "c": {"600 K": 0.0017, "900 K": 0.055}}, "undoped_carriers_of_each_sign_per_cm3": {"600 K": 2.5e+16, "900 K": 7.9e+17}, "fermi_level_below_the_valence_band_top_eV": {"300 K": [-0.07, -0.01, 0.07, 0.24], "600 K": [-0.22, -0.1, 0.03, 0.22], "900 K": [-0.38, -0.23, -0.04, 0.2]}, "conductivity_mass_in_electron_masses": {"300 K": [0.17, 0.18, 0.23, 0.37], "600 K": [0.26, 0.26, 0.29, 0.39], "900 K": [0.32, 0.33, 0.34, 0.43]}, "seebeck_mass_in_electron_masses": {"300 K": [0.81, 0.84, 1.1, 1.8], "600 K": [1.2, 1.2, 1.3, 1.7], "900 K": [1.4, 1.4, 1.4, 1.6]}, "highest_power_factor_over_relaxation_time_1e10_W_per_m_K2_s": {"300 K": 22, "600 K": 68, "900 K": 110}, "doping_at_that_power_factor_per_cm3": {"300 K": 7e+20, "600 K": 5e+20, "900 K": 6e+20}, "seebeck_coefficient_at_that_power_factor_microvolt_per_K": {"300 K": 64, "600 K": 125, "900 K": 155}, "with_a_coefficient_of_at_least_100_microvolt_per_K": {"highest_power_factor_over_relaxation_time_1e10_W_per_m_K2_s": {"300 K": 21}, "doping_at_that_power_factor_per_cm3": {"300 K": 2e+20}, "seebeck_coefficient_at_that_power_factor_microvolt_per_K": {"300 K": 101}}, "gap_of_these_bands_eV": 0.81}, "ground_state": {"method": "r²SCAN+rVV10", "program": "dft", "energy_above_hull_meV_per_atom": 69, "magnetic_order": "none"}, "notes_on_the_results": {"notes": ["The bands are r²SCAN's, corrected by a fit to HSE06's own levels at 35 k-points. Near the edges the fit misses a point that is left out of it by about 6 meV, on average.", "The bands have a gap of 0.81 eV, against a gap of 0.64 eV in r²SCAN with spin–orbit coupling. HSE06 was made self-consistent on a thin k-mesh, which can widen a narrow gap by about 0.05 eV.", "Within 0.3 eV of their top, the valence bands have maxima at a point near k = (0.22, 0.4, 0) (4 valleys, in one spin–orbit branch), at a point near k = (0, 0.5, 0.33) (2 valleys, in one spin–orbit branch, 0.04 eV lower), at a point near k = (0.22, 0.4, 0) (4 valleys, in one spin–orbit branch, 0.08 eV lower), at a point near k = (0.25, 0.06, 0.4) (4 valleys, in one spin–orbit branch, 0.17 eV lower) and further off at other points. Here k is in the reciprocal axes of the conventional cell. Valleys with a barrier of under 15 meV between them count as one. Where the coupling parts the spins, a valley that is named for a point may lie beside it. Where two bands cross, the interpolation can make the crossing look like a valley.", "The sums count the calculated bands' states within 1.2 eV of the band edges, with BoltzTraP2's limit on the Fermi function's argument (fd._FD_XMAX) set to 60. For the second set, our script finds the mean squared velocity at each energy in bins of 0.005 meV, on up to eight randomly shifted k-meshes.", "BoltzTraP2 interpolated the bands from 2,465 k-points that symmetry leaves distinct, and misses further points near the edges by about 3 meV. The crystal's lattice planes lie up to 11.4 Å apart, so each k-point near a band edge was put on a line of 16 across the zone, at right angles to those planes. As a check, the sums were repeated with lines of half as many, and with a Fourier series that is smoother from one line to the next, each time with other random shifts. That changes the given tables of Seebeck coefficients and conductivities by 5% or less, with a coefficient's size taken as at least 86 μV/K and at most 500. Any that it changes by over 5%, or doesn't give, is null, as is an axis's coefficient wherever its conductivity is. So is any mass or power factor that rests on one, or itself changes by over 10%, or whose best doping isn't settled.", "The undoped crystal's own electrons and holes change the coefficient by 10 μV/K or more up to 10¹⁸ per cm³ at 900 K, and the second set's often at heavier doping and lower temperature too. Those values hang on the gap, and on giving electrons and holes the same relaxation time.", "The undoped values hang on the gap, and the coefficient above all on the assumption that electrons and holes have the same relaxation time. At 600 K they hold only for a perfect crystal, since a real one's defects can outnumber so few carriers. At 300 K so few carriers cross the gap that they aren't given.", "The highest power factor is sought among the dopings of 10¹⁷ to 10²¹ per cm³ that give the coefficient the carriers' own sign, and leave the Fermi level within 0.5 eV of the gap. At 300 K its coefficient is under 100 μV/K in size, so the carriers' own conduction of heat would leave a poor thermoelectric."]}, "run_times": {"this_property": ["r²SCAN single point, 2 runs (16 atoms): 22 s (24 k-points) and 40 s (100 k-points) on 4 vCPUs (Intel Xeon 6975P-C).", "r²SCAN single point with band energies, 5 runs (16 atoms, 64 k-points): from 28 s (bands at 30 k-points) to 87 s (bands at 78 k-points) on 4 vCPUs, summing to 5.2 min.", "r²SCAN+SOC single point with band energies, 18 runs (16 atoms, 48 k-points): from 22 s (bands at 5 k-points) to 2.1 min (bands at 51 k-points) on 16 vCPUs, summing to 23 min.", "Gaussian-process model of a hybrid's correction to the bands, 3 runs: 8 s each on 4 vCPUs (AMD EPYC), summing to 24 s.", "HSE06+SOC single point with band energies, 4 runs (16 atoms, 8 k-points, light settings): from 1.7 min (bands at 6 k-points) to 3.5 min (bands at 9 k-points) on 32 vCPUs (AMD EPYC), summing to 11 min.", "r²SCAN+SOC single point with band energies, 30 runs (16 atoms, 48 k-points): from 80 s to 9.3 min (both of those: bands at 60 k-points) on 16 vCPUs (Intel Xeon), summing to 90 min.", "BoltzTraP2, band interpolation and Boltzmann transport, 3 runs (16 atoms, 40 bands): from 48 s (1,734 irreducible k-points) to 1.7 min (2,465 irreducible k-points) on 4 vCPUs, summing to 3.8 min.", "BoltzTraP2, band interpolation and search for valleys (16 atoms, 40 bands, 668 irreducible k-points): 12 s on 4 vCPUs (Intel Xeon).", "Together these used 36 vCPU-hours."]}}